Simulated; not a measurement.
{"formula": "TlWSbO6", "space_group": "Ima2", "property": "spin–orbit splittings at the band edges", "method": {"name": "r²SCAN with spin–orbit coupling", "program": "dft", "known_error": "In our tests on 11 semiconductors with no atom heavier than tellurium, r²SCAN's split-off energies were typically 5% under the measured ones (in Carrier and Wei, arXiv:cond-mat/0403409), while its gaps are usually too narrow, and its spin splittings have had only one test against measurement (Sakano et al., arXiv:1205.3005)."}, "notes": ["The bands, and so the gap, were made self-consistent with spin–orbit coupling, with no atom moved.", "Coordinates of k are in the reciprocal axes of the conventional cell.", "The remaining notes are on the crystal's structure and ground state.", "In a wide-gap oxide of Ti, V, Nb, Ta, Mo or W, the gap in r²SCAN is typically 0 to 15% below the measured edge of absorption, by our tests."], "structure": {"cell": {"a": 7.205, "b": 10.137, "c": 7.501}, "sites": [["Tl", "4b", 0.25, 0.1474, 0], ["W", "4b", 0.25, 0.7382, 0.1857], ["Sb", "4a", 0, 0, 0.4045], ["O", "4b", 0.25, 0.0767, 0.397], ["O", "4b", 0.25, 0.6831, 0.4088], ["O", "8c", 0.0643, 0.6289, 0.716], ["O", "8c", 0.0637, 0.6279, 0.0922]], "relaxed_in": "r²SCAN", "starting_structure": "a calculated one from the Materials Project"}, "values": {"r²SCAN_gap_without_the_coupling_eV": 3.36, "r²SCAN_gap_with_the_coupling_eV": 3.34, "valence_top_at": "near k = (0.22, 1, 0.01)", "conduction_bottom_at": "near k = (0.39, 0.37, 0.01)", "valence_spin_splitting_meV": 2, "conduction_spin_splitting_meV": 110, "conduction_spin_splitting_coefficient_α_eV_Å": 0.55}, "ground_state": {"method": "r²SCAN", "program": "dft", "energy_above_hull_meV_per_atom": 0, "magnetic_order": "none"}, "notes_on_the_results": {"notes": ["Without the coupling, neither edge is a threefold level that lies clear of the other bands, so no split-off energy is given.", "Spins at the valence edge: the band's two branches lie 2.2 meV apart. The edge lies 0.188 Å⁻¹ from the zone-boundary point k = (0, 1, 0), where time reversal makes them meet, and 37 meV higher than the band there. That is more than the splitting, so the edge has been moved by something else, and no linear coefficient describes it.", "Spins at the conduction edge: the band's two branches lie 112 meV apart. The edge lies 0.125 Å⁻¹ from the zone-boundary point k = (0.5, 0.5, 0), where time reversal makes them meet, and 34 meV lower than the band there. Near that point they part by 2αk, with a linear coefficient α of 0.55 eV Å along [3 2 0], 0.20 roughly along [3 −2 0], and next to nothing at right angles to both. The spins keep mostly to one axis, roughly along [3 2 0]. Their component along it makes up 90% of their squared length, with each direction of k weighted by its splitting squared. The points that are equivalent to it, or nearly, have other axes, and over them all the share is 54%. Rashba's pattern makes up 0% of the spins' squared length, with the same weights."]}, "run_times": {"this_property": ["r²SCAN+SOC single point with band energies (18 atoms, 45 k-points, with a search for the band edges over many further k-points): 62 s on 16 vCPUs (Intel Xeon)."]}}